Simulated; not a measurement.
{"formula": "Ba4AsOTe", "space_group": "Cmcm", "property": "plasma frequency and Fermi velocity", "method": {"name": "r²SCAN+rVV10", "program": "The DFT code and BoltzTraP2 26.3.1", "known_error": "In our tests on 28 metals, its plasma frequencies missed the measured ones by 13% in the median and were mostly too high, most of all in the magnets Fe and FeSn, at 1.7 and 2.6 times the measured."}, "notes": ["BoltzTraP2 interpolated the bands from 1400 irreducible k-points. The sums over the Fermi surface are at 300 K, without spin–orbit coupling. The plasma frequency is Drude's, unscreened. All electrons are taken to have one mean free path λ, which isn't calculated. Correlations that make electrons heavier are left out."], "structure": {"cell": {"a": 7.256, "b": 18.063, "c": 7.249}, "sites": [["Ba", "4c", 0, 0.0591, 0.25], ["Ba", "4c", 0, 0.4164, 0.25], ["Ba", "8d", 0.25, 0.25, 0], ["As", "4c", 0, 0.8817, 0.25], ["O", "4c", 0, 0.273, 0.25], ["Te", "4c", 0, 0.611, 0.25]], "relaxed_in": "r²SCAN+rVV10", "starting_structure": "a calculated one from the Alexandria database"}, "values": {"plasma_frequency_eV": 2.01, "rms_fermi_velocity_1e5_m_per_s": 2.99, "resistivity_times_mean_free_path_1e-16_ohm_m2": 39.2, "lowest_plasma_frequency_eV": 1.42, "highest_plasma_frequency_eV": 2.49, "resistivity_times_mean_free_path_along_best_axis_1e-16_ohm_m2": 27.1, "resistivity_times_mean_free_path_along_worst_axis_1e-16_ohm_m2": 68.5}, "ground_state": {"method": "r²SCAN+rVV10", "program": "dft", "energy_above_hull_meV_per_atom": 81, "magnetic_order": "none"}, "notes_on_the_results": {"notes": ["The plasma frequency is 2.49 eV along c, 1.97 along a and 1.42 along b, with a root mean square of 2.01. On their own k-mesh, these sums have 0.59 states per eV and atom at the Fermi level.", "The resistivity times λ is 27.1 × 10⁻¹⁶ Ω m² along c, 39.9 along a and 68.5 along b, with a harmonic mean of 39.2."]}, "run_times": {"this_property": ["r²SCAN+rVV10 single point with band energies, 9 runs (14 atoms, 120 k-points): from 11 s (bands at 36 k-points) to 2.8 min (bands at 320 k-points) on 16 vCPUs, summing to 11 min.", "BoltzTraP2, band interpolation and Boltzmann transport, 5 runs (14 atoms): from 2 s (8 bands, 36 irreducible k-points) to 13 s (9 bands, 1,400 irreducible k-points) on 4 vCPUs (AMD EPYC), summing to 23 s.", "Together these used 3.0 vCPU-hours."]}}